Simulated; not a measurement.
{"formula": "AsS5Cl", "space_group": "P1", "property": "refractive index and optical absorption", "method": {"name": "r²SCAN+rVV10 by independent particles, moved to HSE06's gap, without excitons, local fields, phonons or spin–orbit coupling", "program": "dft", "known_error": "In our tests on 54 crystals with direct gaps over 1.2 eV, it missed the refractive index measured below the gap by 3% on average, while Abbe numbers were about a quarter too high, and absorption near the edge was often only half the measured."}, "notes": ["Local fields would lower the index and the absorption most for light polarised perpendicular to its chains.", "The onsets share the error of HSE06's gap. In our tests on 150 semiconductors to which it gave 1 to 4 eV, HSE06 missed the measured gap by 0.3 eV on average, and was up to about 1 eV too narrow in ionic ones.", "Coordinates of k are in the reciprocal axes of the conventional cell.", "The remaining notes are on the crystal's structure and ground state.", "The gap in r²SCAN+rVV10 is typically 20 to 30% too narrow, by our tests."], "caution": "The crystal's structure or ground state is in some doubt; see the notes after the results.", "values": {"refractive_index_at_long_wavelengths": 2.22, "electronic_permittivity": 4.95, "refractive_index_at_589_nm": 2.34, "refractive_index_at_589_nm_by_polarisation": {"nearly perpendicular to the bc plane": 2.15, "at 21° from b": 2.32, "at 14° from c": 2.53}, "birefringence_at_long_wavelengths": 0.291, "birefringence_at_589_nm": 0.372, "abbe_number": 14, "onset_of_direct_absorption_at_1_per_μm_eV": 3.2, "onset_above_band_gap_eV": 0.25, "onset_of_direct_absorption_at_10_per_μm_eV": 3.62, "direct_absorption_at_589_nm_per_μm": 0, "efficiency_of_an_ideal_solar_cell_0.5_μm_thick_by_direct_absorption_percent": 2.5}, "structure": {"cell": {"a": 4.901, "b": 6.178, "c": 6.682, "alpha": 96.63, "beta": 98.71, "gamma": 112.63}, "sites": [["As", "1a", 0, 0, 0], ["S", "1a", 0.1611, 0.6995, 0.9905], ["S", "1a", 0.1903, 0.6345, 0.5023], ["S", "1a", 0.24, -0.0195, 0.5116], ["S", "1a", 0.88, -0.0081, 0.3185], ["S", "1a", 0.9153, 0.5039, 0.7062], ["Cl", "1a", 0.4576, 0.2944, 0.0958]], "relaxed_in": "r²SCAN+rVV10", "starting_structure": "a calculated one from the Alexandria database"}, "ground_state": {"method": "r²SCAN+rVV10", "program": "dft", "energy_above_hull_meV_per_atom": 30, "magnetic_order": "none"}, "notes_on_the_results": {"notes": ["Every transition is moved up by 0.81 eV, which makes the least direct gap 3.20 eV, as in HSE06. The band gap in HSE06 is 2.95 eV, and without phonons nothing is absorbed between the two.", "The transition across r²SCAN+rVV10's least direct gap, at a point near k = (−0.44, 0.44, 0.02), is weak: its Kane energy 2|p|²/m is 0.30 eV, as a mean over polarisations. The first transition at that point whose mean Kane energy is 1 eV or more lies 1.72 eV higher.", "Some polarisation reaches 1 per μm at 3.20 eV, and at 3.41 eV all of them do, a spread of 0.21 eV. The first polarisation lies at 5° from c and the last at 37° from a, 82° apart.", "Up to 10 eV, the mean ε₂, smoothed by 0.1 eV, has peaks of 6.6 at 5.2 eV and 7.0 at 9.7 eV.", "Sunlight (AM1.5G) offers 2.1 mA/cm² above the band gap of 2.95 eV, of which a film 500 nm thick on a mirror, with no reflection at its front, absorbs 1.0 by direct transitions. With only the radiative loss of a perfect absorber with that gap, a film's efficiency would be 2.5%.", "The remaining notes are on the crystal's structure and ground state.", "The crystal's relaxation moved far from the starting structure."]}, "run_times": {"this_property": ["HSE06 single point with band energies (7 atoms, 60 k-points, bands at 8 k-points): 19 s on 16 vCPUs (Intel Xeon).", "r²SCAN+rVV10 single point with independent-particle optics (7 atoms, 96 k-points, 24-point k-mesh for the optics, 60 bands, k·p interpolation between the k-points): 42 s on 4 vCPUs (Intel Xeon).", "r²SCAN+rVV10 single point with independent-particle optics (7 atoms, 96 k-points, 1 k-point for the optics, 13 empty bands): 66 s on 4 vCPUs (Intel Xeon).", "Together these used 12 vCPU-minutes."]}}